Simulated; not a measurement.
{"formula": "K2Zn(SO4)2·6H2O", "space_group": "P2_1/c", "property": "relaxed structure and formation energy", "method": {"name": "r²SCAN", "program": "dft", "known_error": "On oxides and halides in our tests, it missed measured formation enthalpies by 0.07 eV per atom and volumes by 1% on average. Its competing phases and elements may have used any of our builds. Put on one zero, their energies agreed within 0.13 meV per atom in nine of ten, but about one magnetic run in fifty ended in another state."}, "notes": ["The hull is built from a list of measured and predicted phases of these elements, in the same method. Most of those were relaxed by a learned potential and then loosely by DFT, which in a few left the potential's cell as it was.", "The formation energy leaves out zero-point energy, which matters with so much hydrogen.", "A label such as H1 counts that element's sites, in the structure's order.", "The formation energy is relative to bcc K, hcp Zn, H₂ molecules, orthorhombic S₈ and O₂ molecules.", "The gap in r²SCAN is typically 20 to 30% too narrow, by our tests."], "caution": "Some of these results are doubtful; see the notes after them.", "values": {"formation_energy_eV_per_atom": -1.39, "energy_above_hull_meV_per_atom": 0, "cohesive_energy_eV_per_atom": 3.87, "band_gap_eV": 5.66, "gap_is_direct": true, "least_direct_gap_eV": 5.66, "density_g_per_cm3": 2.28, "volume_Å3_per_atom": 10.43, "magnetic_order": "none", "dimensions_of_bonding": 3, "is_polar": false, "nearest_neighbours_Å": {"H–O": 0.98, "S–O": 1.48, "Zn–O": 2.02, "K–O": 2.72}, "neighbours": {"K": "8 O at 2.72 to 3.25 Å [2 more O at 3.64 to 3.72 Å]", "Zn": "6 O (2 at 2.02, 2 at 2.13 and 2 at 2.14 Å) [ZnO₆ octahedron]", "H1, H3 and H4": "1 O at 0.98 Å, facing 1 O at 1.76 to 1.82 Å (O–H···O 168 to 175°)", "H2, H5 and H6": "1 O at 0.98 to 0.99 Å, facing 1 O at 1.67 to 1.71 Å (O–H···O 170 to 179°)", "S": "4 O (1 at 1.48 and 3 at 1.49 Å)", "O1 and O3": "2 H at 0.98 to 0.99 Å (105 to 107° apart), 1 Zn at 2.13 to 2.14 Å and 1 K at 2.92 to 3.03 Å", "O2 and O6": "1 S at 1.49 Å and 1 K at 2.72 to 2.82 Å", "O4": "1 S at 1.48 Å and 2 K at 2.92 and 3.25 Å", "O5": "2 H at 0.98 and 0.99 Å (106° apart) and 1 Zn at 2.02 Å", "O7": "1 S at 1.49 Å and 2 K at 2.86 and 2.88 Å"}, "shortest_distances_of_other_pairs_Å": {"K–S": 3.43}, "lowest_mixture_of_other_formulas": [{"formula": "H2O", "space_group": "Cmc2_1", "share_of_atoms": 0.484, "formation_energy_eV_per_atom": -1.045, "structure_is_from": "the Materials Project"}, {"formula": "ZnSO4·H2O", "space_group": "C2/c", "share_of_atoms": 0.29, "formation_energy_eV_per_atom": -1.427, "structure_is_from": "the Materials Project"}, {"formula": "K2SO4", "space_group": "Pnma", "share_of_atoms": 0.226, "formation_energy_eV_per_atom": -2.047, "structure_is_from": "the Materials Project"}], "energy_above_that_mixture_meV_per_atom": -8}, "measured": ["Measured at an unlisted temperature: a = 6.159 Å, b = 12.221 Å, c = 9.045 Å and β = 104.77° (Bosi et al., American Mineralogist, 2009; COD 9013506). The relaxed volume is 1.8% smaller. In the measured cell, the relaxed fractional coordinates put every atom but H within 0.07 Å of its measured place, and every H within 0.26 Å. A measured place of H is often rough, above all where it was found with X-rays, which hardly see H and put it too near the atom that it is bonded to.", "Measured: density 2.2458 g/cm³ (293 K).", "Measured: volume 10.62 Å³/atom (diffraction)."], "structure": {"cell": {"a": 6.156, "b": 12.111, "c": 8.956, "beta": 104.42}, "sites": [["K", "4e", 0.3444, 0.1574, 0.6345], ["Zn", "2a", 0, 0, 0], ["H", "4e", -0.0027, 0.1915, 0.8563], ["H", "4e", 0.0737, 0.6011, 0.7718], ["H", "4e", 0.0922, 0.1241, 0.2542], ["H", "4e", 0.3211, 0.0876, 0.2201], ["H", "4e", 0.3293, 0.6452, 0.5274], ["H", "4e", 0.3384, 0.559, 0.3982], ["S", "4e", 0.2768, 0.6331, 0.0875], ["O", "4e", 0.0343, 0.1168, 0.8276], ["O", "4e", 0.0533, 0.6703, 0.1037], ["O", "4e", 0.1687, 0.1135, 0.1717], ["O", "4e", 0.2532, 0.5721, 0.9416], ["O", "4e", 0.2995, 0.5674, 0.4974], ["O", "4e", 0.3832, 0.5592, 0.2178], ["O", "4e", 0.4251, 0.7304, 0.0909]], "relaxed_in": "r²SCAN", "before_relaxation": {"source": "a measured one from the Crystallography Open Database", "space_group": "P2_1/c", "cell": {"a": 6.159, "b": 12.221, "c": 9.045, "beta": 104.77}, "sites": [["K", "4e", 0.3431, 0.1543, 0.6336], ["Zn", "2a", 0, 0, 0], ["H", "4e", 0.003, 0.173, 0.851], ["H", "4e", 0.053, 0.6, 0.745], ["H", "4e", 0.105, 0.121, 0.23], ["H", "4e", 0.292, 0.095, 0.199], ["H", "4e", 0.329, 0.627, 0.531], ["H", "4e", 0.337, 0.563, 0.416], ["S", "4e", 0.2733, 0.6352, 0.088], ["O", "4e", 0.0352, 0.1147, 0.8298], ["O", "4e", 0.0523, 0.6731, 0.1046], ["O", "4e", 0.1667, 0.1128, 0.1699], ["O", "4e", 0.2472, 0.576, 0.9438], ["O", "4e", 0.3, 0.568, 0.4977], ["O", "4e", 0.3794, 0.5615, 0.2159], ["O", "4e", 0.423, 0.73, 0.0921]]}}, "notes_on_the_results": {"notes": ["DFT reaches this structure both by itself and after a learned potential has taken the relaxation's first steps. No distortion of lower symmetry was looked for, except any that an order of spins or orbitals brings, so the crystal may be unstable against one.", "Learned potentials relaxed some other structures of this formula and put them higher, and DFT didn't calculate them, so one may still be lower.", "The relaxed crystal is itself among the listed phases, one from the Materials Project, and the Materials Project or the COD lists a sample in its space group.", "No moments survive from a start with parallel spins.", "The band gap is direct, at Γ. The valence bands are as high at the zone-boundary point k = (0.5, 0, 0), to within 0.01 eV. Here k is in the reciprocal axes of the conventional cell."]}, "run_times": {"relaxation_and_ground_state": ["The learned potential PET-MAD, first guess at the structure, which DFT may not use (62 atoms): 23 s on 4 vCPUs (AMD EPYC).", "r²SCAN single point, 3 runs (62 atoms): from 18 s (20 k-points, spin-polarised) to 20 s (72 k-points) on 16 vCPUs (AMD EPYC), summing to 56 s.", "r²SCAN relaxation, 2 runs (62 atoms): 18 s (12 k-points, 7 steps) and 21 s (20 k-points, 6 steps) on 16 vCPUs (AMD EPYC).", "r²SCAN single point with band energies, 2 runs (62 atoms, 20 k-points): 15 s (bands at 20 k-points) and 38 s (bands at 69 k-points) on 16 vCPUs (AMD EPYC).", "Together these used 41 vCPU-minutes."]}}